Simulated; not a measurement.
{"formula": "NH4Ni(HCO2)Cl2", "space_group": "C2/c", "property": "dielectric response", "method": {"name": "r²SCAN+U+rVV10 (U = 2.4 eV on Ni) finite displacements for the vibrations and the Born charges, by forces and Berry phases, and HSE06 perturbation theory for the electronic permittivity, at 0 K, in its magnetic order", "program": "dft", "known_error": "In our tests of this method on magnetic insulators in which HSE06 gave a value, most of them with a U, the electronic permittivity was typically 5% from the measured one (12 crystals, whose mean errors reached 10%), and the static one typically 7% (15, many measured at room temperature, whose mean errors reached 21%), but no tested crystal was molecular or hydrogen-bonded or was made of layers or chains."}, "notes": ["Perturbation theory here doesn't take r²SCAN with spin, so the electronic permittivity is HSE06's, on the same structure.", "Harmonic stretches of bonds to H lie several per cent above the real ones.", "Any group that turns in the real crystal, and would add to the static permittivity, is held here in one orientation.", "The indices and the reflectance, at normal incidence, hold well below the gap and above the vibrations, and the polarisability is by Clausius and Mossotti's relation. A single permittivity is a mean over directions, and the single index and the reflectance follow from the mean electronic permittivity. The principal indices are listed lowest first, and the birefringence is their spread.", "Tensors have x along a and y in the plane of a and b, and a Born tensor is that of the atom at its site's listed position, with a row for each direction of the field. An element's sites are numbered in the structure's order.", "The listed frequencies are harmonic, at Γ and transverse, with each degenerate set given once. Stability away from Γ wasn't calculated.", "The remaining notes are on the crystal's structure and ground state.", "In our tests on oxides of divalent Mn or Ni, the gap in r²SCAN with a U was mostly too narrow, by up to 1.8 eV.", "r²SCAN+U+rVV10 can choose the wrong magnetic order, or give one to a crystal that really has none."], "caution": "Some of these results are doubtful; see the notes after them.", "values": {"static_permittivity": 5.42, "electronic_permittivity": 2.77, "ionic_permittivity": 2.65, "refractive_index": 1.66, "principal_refractive_indices": [1.6, 1.616, 1.77], "birefringence": 0.17, "reflectance_below_the_gap": 0.062, "electronic_polarisability_Å3_per_formula_unit": 12.0, "static_permittivity_tensor": [[5.21, 0, -0.91], [0, 4.5, 0], [-0.91, 0, 6.56]], "electronic_permittivity_tensor": [[2.64, 0, -0.2], [0, 2.61, 0], [-0.2, 0, 3.05]], "born_charges_e": [{"site": "N", "mean": -0.81, "tensor": [[-0.55, 0, 0.16], [0, -0.87, 0], [0.17, 0, -1.0]]}, {"site": "H1", "mean": 0.05, "tensor": [[0.25, 0, 0], [0, -0.09, 0], [0.04, 0, 0]]}, {"site": "H2", "mean": 0.62, "tensor": [[0.28, 0.16, -0.19], [0.13, 0.67, -0.43], [-0.19, -0.44, 0.9]]}, {"site": "H3", "mean": 0.47, "tensor": [[0.55, 0.3, 0.02], [0.25, 0.49, 0], [-0.02, -0.01, 0.36]]}, {"site": "Ni", "mean": 1.9, "tensor": [[1.72, 0.05, -0.22], [-0.01, 1.59, -0.08], [-0.23, -0.21, 2.38]]}, {"site": "C", "mean": 1.56, "tensor": [[0.62, 0, -1.08], [0, 1.13, 0], [-1.04, 0, 2.94]]}, {"site": "O", "mean": -1.43, "tensor": [[-0.74, 0.26, 0.66], [0.05, -1.35, -0.19], [0.66, -0.59, -2.2]]}, {"site": "Cl", "mean": -1.01, "tensor": [[-1.11, -0.03, 0.09], [-0.11, -0.69, -0.08], [0.07, -0.09, -1.22]]}], "infrared_active_frequencies_cm-1": [101, 108, 118, 139, 164, 175, 179, 183, 196, 208, 217, 241, 246, 249, 260, 291, 320, 330, 349, 371, 503, 787, 1044, 1375, 1418, 1434, 1487, 1488, 1583, 1698, 1749, 3033, 3096, 3120, 3374, 3406], "permittivity_that_each_adds": [0.01, 0.02, 0.22, 0.28, 0.17, 0.21, 0.0, 0.0, 0.06, 0.15, 0.51, 0.02, 0.19, 0.28, 0.03, 0.08, 0.12, 0.05, 0.04, 0.03, 0.0, 0.01, 0.0, 0.01, 0.0, 0.01, 0.01, 0.02, 0.08, 0.0, 0.0, 0.0, 0.03, 0.01, 0.01, 0.01], "other_optical_frequencies_cm-1": [17, 112, 132, 140, 150, 158, 166, 192, 200, 209, 223, 245, 291, 304, 308, 331, 345, 504, 781, 1044, 1373, 1427, 1443, 1486, 1497, 1596, 1702, 1750, 3033, 3097, 3111, 3373, 3403], "highest_polar_longitudinal_frequency_cm-1": 3422}, "structure": {"cell": {"a": 7.483, "b": 11.311, "c": 6.734, "beta": 107.79}, "sites": [["N", "4e", 0, 0.3217, 0.25], ["H", "4e", 0, 0.6798, 0.25], ["H", "8f", 0.0171, 0.2688, 0.3805], ["H", "8f", 0.1139, 0.3756, 0.269], ["Ni", "4a", 0, 0, 0], ["C", "4e", 0, 0.7769, 0.25], ["O", "8f", 0.0099, 0.1736, 0.5863], ["Cl", "8f", 0.2328, 0.0431, 0.3285]], "relaxed_in": "r²SCAN+U+rVV10 (U = 2.4 eV on Ni)", "starting_structure": "a calculated one from the Materials Project"}, "ground_state": {"method": "r²SCAN+U+rVV10", "program": "dft", "energy_above_hull_meV_per_atom": 50, "magnetic_order": "ferromagnetic", "kind_of_order_is_decided_in_this_method": false}, "notes_on_the_results": {"notes": ["Of the 2.65 that the ions add to the mean permittivity, 0.51 comes from the vibration at 217 cm⁻¹ (kinetic energy 50% Ni and 45% Cl), 0.28 from that at 139 cm⁻¹ (39% N, 31% Cl and 21% H) and 0.28 from that at 249 cm⁻¹ (32% Cl, 26% Ni and 20% O). The lowest vibration that adds 0.1 or more is at 118 cm⁻¹ (38% Ni, 25% N, 12% O, 11% Cl and 10% H), and adds 0.22. The polar vibrations' mean frequency, weighted by what each adds and taken over inverse squares, is 193 cm⁻¹.", "The lowest optical vibration's kinetic energy is 49% Cl, 30% O and 13% C, and the highest one's 92% H.", "The lowest frequency is too near zero to tell whether the crystal would distort, since for such a vibration a real one under 20 cm⁻¹ can't be told from an imaginary one.", "The structure's symmetry forbids piezoelectricity.", "For comparison, the crystal was relaxed again and calculated wholly in PBEsol, with a U of 6.2 eV on Ni, without dispersion forces. Its volume there is 4.9% larger. Its gap on the k-mesh is then 2.91 eV. That gives a mean electronic permittivity of 2.87 and a static one of 5.42, with the lowest vibration at 30 cm⁻¹. That relaxation, and any run in PBEsol with phonons or Berry phases, count in this record's times, but not in its values.", "The remaining notes are on the crystal's structure and ground state.", "The magnetic order is undecided, since the lowest states are too close to rank with confidence.", "The gap depends on the order: in r²SCAN+U+rVV10 and on the same k-points, another state, with opposed spins and no net moment, has a gap that is 0.24 eV wider."]}, "run_times": {"this_property": ["r²SCAN+U+rVV10 finite-difference Γ-point phonons with their ground state (24 atoms, 36 k-points, spin-polarised): 4.9 min on 16 vCPUs (AMD EPYC).", "r²SCAN+U+rVV10 single point with Berry-phase polarisation, 37 runs (24 atoms, 4×4×4 k-mesh, spin-polarised): 12 to 23 s each on 16 vCPUs (AMD EPYC), summing to 11 min.", "HSE06 single point (24 atoms, 12 k-points, spin-polarised): 19 s on 16 vCPUs (AMD EPYC).", "HSE06 DFPT permittivity and Born charges with their ground state (24 atoms, 12 k-points, further k-points of its own for the field's response, spin-polarised): 4.0 min on 16 vCPUs (AMD EPYC).", "PBEsol+U single point (24 atoms, 36 k-points, spin-polarised): 10 s on 4 vCPUs (AMD EPYC).", "PBEsol+U relaxation, 3 runs (24 atoms, spin-polarised): from 7 s (36 k-points, 2 steps) to 17 s (144 k-points, 2 steps) on 16 vCPUs (AMD EPYC), summing to 41 s.", "PBEsol+U single point with band energies, 2 runs (24 atoms, 144 k-points, spin-polarised): 13 s (bands at 27 k-points) and 21 s (bands at 84 k-points) on 16 vCPUs (AMD EPYC).", "PBEsol+U DFPT Γ-point phonons, permittivity and Born charges with their ground state (24 atoms, 36 k-points, further k-points of its own for the field's response, spin-polarised): 64 s on 16 vCPUs (AMD EPYC).", "Together these used 6.1 vCPU-hours."]}}